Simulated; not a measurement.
{"formula": "Cu2ZnIn2S5", "space_group": "Cm", "property": "point defect", "of": {"defect": "S vacancy", "site": ["S", "2a", 0.4963, 0, 0.7749]}, "method": {"name": "HSE06 supercell at one k-point, with the atoms held where r²SCAN left them after a search in PBEsol, and corrected for its size", "program": "VASP 6.6.1, with our DFT code for the band gap and the permittivities, and pydefect 0.10.1 for the correction", "known_error": "Seven anion vacancies' levels were 0.5 eV from measured ones on average."}, "notes": ["The remaining notes are on the crystal's structure and ground state.", "r²SCAN puts Cu's and Ag's filled d levels too high, so such a compound's gap is typically 0.6 to 1.1 eV too narrow, and can close."], "caution": "Some of these results are doubtful; see the notes after them.", "structure": {"cell": {"a": 20.263, "b": 3.91, "c": 5.477, "beta": 105.68}, "sites": [["Cu", "2a", 0, 0, 0], ["Cu", "2a", 0.1998, 0, 0.2017], ["Zn", "2a", 0.4062, 0, 0.4154], ["In", "2a", 0.5965, 0, 0.6031], ["In", "2a", 0.8025, 0, 0.8183], ["S", "2a", 0.1005, 0, 0.3269], ["S", "2a", 0.3004, 0, 0.5311], ["S", "2a", 0.4963, 0, 0.7749], ["S", "2a", 0.7001, 0, 0.98], ["S", "2a", 0.9073, 0, 0.1755]], "relaxed_in": "r²SCAN", "starting_structure": "a calculated one from the Materials Project"}, "values": {"host_band_gap_eV": 1.16}, "ground_state": {"method": "r²SCAN", "program": "our DFT code", "energy_above_hull_meV_per_atom": 12, "magnetic_order": "none"}, "notes_on_the_results": {"notes": ["Charges from +2 to 0 were calculated, in a supercell of 50 atoms whose images lie 9.5 Å apart. There, at one mean-value k-point, away from Γ, VASP relaxed nine defect structures with PBEsol, and then, with r²SCAN, the best at each charge that the defect held. A relaxation stops, often at its first step in the second functional, once it is predicted to gain under 4 meV more in the first or 8 meV in the second, and that gain is counted. One that runs out of steps may have up to 50 meV left. The size correction (after Kumagai and Oba) uses a static permittivity of 10.5 to 10.9 by axis, from our DFT code's perturbation theory with r²SCAN. That functional gives this crystal a direct gap of only 0.32 eV, so the permittivity is a rough one, from a coarse k-mesh that avoids the points of high symmetry. Of three sites it is on the one that is lowest at a charge of +2, by 0.13 and 0.16 eV in PBEsol. Its other charges were started only there, and on another site its levels may differ. Of the five sites that S has, only three were calculated.", "VASP then ran HSE06 on two of the defect's structures and on the perfect cell, with the atoms held. Those are the states that were stable in r²SCAN or might become so, and the hybrid hasn't tested any other charge. The valence-band top is the perfect cell's highest level, moved by r²SCAN's step from its k-point to the true top, and the gap of 1.2 eV is HSE06's by our DFT code.", "As the Fermi level rises through the gap, the defect's charge seems to go from +2 to 0. (+2/0) isn't settled: at a charge of +1, not every starting structure settled in the search for a distortion that traps its electron. Whatever that state's energy, the charges +2 and 0 cross 0.13 eV above the valence-band top and 1.02 eV below the conduction-band bottom. The charge of 0 may not be stable at all, since the state at a charge of +1 may lie lower. No negative state was found to be stable in the gap.", "Counting from the valence-band top, the study from r²SCAN's energies, in the same gap, has (+2/0) unsettled at 0.09 eV.", "At a charge of +2, its nearest Zn (at first 2.29 Å away) moves about 0.55 Å outwards, its 2 nearest Cu (at first 2.30 Å away) move about 0.6 Å outwards, and its nearest In (at first 2.46 Å away) moves about 0.75 Å outwards. At a charge of 0, its nearest Zn (at first 2.29 Å away) moves about 0.15 Å inwards, its 2 nearest Cu (at first 2.30 Å away) move about 0.55 Å outwards, and its nearest In (at first 2.46 Å away) moves about 0.6 Å inwards.", "No run was made at a negative charge, since the search stops where PBEsol shows no level of the defect's own for more electrons, so such a state isn't ruled out. Not every starting structure settled in the search for a distortion that traps an electron at a charge of +2, so a lower state at a charge of +1 may have been missed."]}, "run_times": {"this_property": ["Our DFT code, r²SCAN single point (10 atoms, 48 k-points): 11 s on 4 vCPUs (Intel Xeon 6975P-C).", "Our DFT code, HSE06 single point (10 atoms, 100 k-points): 2.9 min on 16 vCPUs (AMD EPYC).", "Our DFT code, r²SCAN single point with band energies (10 atoms, 100 k-points, bands at 4 k-points): 15 s on 4 vCPUs (AMD EPYC).", "Our DFT code, r²SCAN DFPT permittivity and Born charges with their ground state (10 atoms, 48 k-points): 2.2 min on 16 vCPUs (AMD EPYC).", "Our DFT code, r²SCAN DFPT Γ-point phonons with their ground state (10 atoms, 48 k-points): 14 min on 16 vCPUs (AMD EPYC).", "pydefect, finite-size charge corrections, 11 runs: 2 s each on 4 vCPUs (Intel Xeon), summing to 22 s.", "Its runs, timed or not, include those on the perfect crystal, and the semilocal search for the defect's structures."]}}